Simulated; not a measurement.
{"what": "Modifying a surface, as before an etch: added Cl, on bare GaAs(110)", "coverage": "6 Cl atoms in the cell, which is 4.4 per nm², or 1 for each (1×1) cell of the unreconstructed face", "series": "The coverage changes, through 2, 4, 6, 8, 12, 16, 18 and 24 in the cell.", "method": "Plane-wave PAW DFT in our DFT code, with a smooth cutoff centred on 570 eV, a Γ-centred 3×3 mesh, a dipole correction, and Gaussian smearing of 0.02 eV, extrapolated to zero. Slabs and gases were relaxed in r²SCAN+rVV10. RPBE, rev-vdW-DF2 and HSE06 are single points on the r²SCAN+rVV10 structures and lattice, and of those only rev-vdW-DF2 has dispersion. The cell keeps the untreated lattice, so a modified layer can be strained. Energies have no zero-point, thermal or spin–orbit terms, and none is a barrier. Each slab's energy had a search for lower electronic states, spin-polarised ones included (a lighter one in HSE06). Each gas is the lowest of a few shapes, in each functional's own lowest spin, which needn't be the measured ground state.", "starting_surface": "Ga₃₀As₃₀, over 135.3 Å². The slab was cut from the bulk crystal, with 5 atomic layers and a bare, relaxed back. The lowest 2 are held.", "search": "Basin hopping with short anneals, on the learned potentials PET-MAD-XS and PET-MAD-S (1.6), which have no spin, tried 9,141 structures, with the added atoms on the surface, in its bonds and beneath it. From the lowest, 200 more were tried on another learned potential. The lowest structures on like materials, at a neighbouring coverage (after a further search) and with other added elements were also tried here, first on a learned potential. The structure shown was missed by this coverage's own search, and made from the lowest on a material with other elements of the same groups. The surface's own atoms could move, but none was added or lost. A structure didn't count if a molecule had come off, if two like added atoms had bonded, if one lay among the held atoms, or if it stood over 6 Å above the starting top. DFT calculated 21 of them and relaxed 4, with PET-MAD-S choosing the optimiser's steps. The lowest in this cell needn't be the real surface's form, nor one that it can reach.", "known_errors": "This kind's check against measurements passed for structures, and missed for energies and levels. In r²SCAN+rVV10, 25 bond lengths of adatoms on metals, Si and Ge were off by a mean 1.3% (0.03 Å), and the commonest site was right in all 30 layers, though for I on Ni(100) the lowest structure was a rebuilt one, and not the measured overlayer. It overbound H, O, Cl and I on metals by a mean 12% of the bond to the free atom (0.41 eV in 14 cases, against a mark of 8%), and by 28% in the four with a halogen. On those 14, rev-vdW-DF2 erred by 12% and RPBE by 5%. They take the lowest calculated coverage, which can be below the measured one. In r²SCAN+rVV10, eight changes of a work function, ionisation energy or electron affinity were off by a mean 38% (0.51 eV, against a mark of 25%), and 11 of 12 measured signs were right. The largest error was 87% (2.6 eV), for O on diamond, where the search found a rebuilt layer that the real surface needn't have. No binding energy was checked on a semiconductor. Against nine measured enthalpies of reactions among main-group gases, the bare electronic energies were off by a mean 2% (0.16 eV) in r²SCAN+rVV10, 8% in RPBE, 5% in rev-vdW-DF2 and 2% in HSE06. Against four of tungsten's fluorides, which also lack spin–orbit coupling, r²SCAN+rVV10 overbound by a mean 7% (0.9 eV). Removal energies haven't been checked against measurements, and aren't etch rates. They can jump by several eV between coverages, with how well the hole heals. Of about 1,600 whose remaining atoms another calculation also reached, a fifth were over 10% lower with the rest in its lowest known form. RPBE's removal energies can be far below the others'. In one test each on Si, TiN and HfO₂, relaxing the slabs in RPBE at its own volume raised them by 1, 5 and 19% (up to 0.65 eV), which closed under a fifth of that difference. A second search, twice as hard and from another seed, ended over 0.05 eV a cell above or below the first in 3 of 78 plain overlayers, and in 33 of 76 rebuilt layers. Those 33 differed by a median 3% of the mean reaction energy (0.04 eV), and four by over 10%. On the same structures and one k-point, VASP differed from our DFT code by a mean 0.7% in both 173 reaction energies (0.01 eV) and 100 removal energies (0.03 eV). Lower structures can still have been missed. A rebuilt layer's shift of levels depends on the structure that its search ended in, which all the methods share. In 76 such layers a second search moved it by a mean 22% (0.24 eV) in r²SCAN+rVV10, and by up to 2 eV, with a change of sign. It moved 78 plain overlayers' shifts by a mean 4%, and seven of those by 0.05 to 0.5 eV.", "lowest_structure_in_r²SCAN+rVV10": "Back bonds broken in the cell: 5. Added atoms that lie beneath a neighbour: 0. Atoms other than H, N, O, S and halogens that lie over 1.2 Å from the starting places that they best match: 2 As (up to 3.6 Å) and 1 Ga (up to 3.6 Å; 1 lifted by over 1.5 Å, and at most 1.8). New bonds among the surface's own atoms: 3 As–As and 1 As–Ga.", "reaction_energies_eV (negative is downhill)": [{"reaction": "1/2 Cl₂(g) → Cl(surface)", "mean_from_the_starting_surface": {"r²SCAN+rVV10": -2.0, "RPBE": -1.54, "rev-vdW-DF2": -1.83, "HSE06": -1.76}, "methods_on_its_sign": "they agree", "mean_from_4_to_6_in_the_cell": {"r²SCAN+rVV10": -1.93, "RPBE": -1.49, "rev-vdW-DF2": -1.77, "HSE06": -1.7}}, {"reaction": "Cl(g) → Cl(surface)", "mean_from_the_starting_surface": {"r²SCAN+rVV10": -3.31, "RPBE": -2.83, "rev-vdW-DF2": -3.24, "HSE06": -3.07}, "methods_on_its_sign": "they agree"}, {"reaction": "HCl(g) → Cl(surface) + 1/2 H₂(g)", "mean_from_the_starting_surface": {"r²SCAN+rVV10": -1.04, "RPBE": -0.63, "rev-vdW-DF2": -0.97, "HSE06": -0.78}, "methods_on_its_sign": "they agree"}], "taking_off_an_atom": {"about": "The energy to take one atom of the surface into the gas, alone or with ligands from within 5 Å. PET-MAD-S ranked up to 12 unlike atoms that have enough within that reach, mostly with only their own and the nearest others, and DFT relaxed what the easiest of those left behind. That had no further search, so each value is an upper bound on its reaction's energy in this cell. A lone atom was taken from a modified site. Bonds and moves are net changes, since a like atom can drop into the hole. Only these products were tried.", "from_this_surface": [{"leaves_as": "GaCl(g)", "its_unpaired_electrons_in_r²SCAN+rVV10": 0, "energy_eV": {"r²SCAN+rVV10": 2.78, "RPBE": 1.54, "rev-vdW-DF2": 2.1, "HSE06": 2.35}, "methods_on_the_sign": "they agree", "bonds_cut": {"As–Ga": 2, "Ga–Cl": 1}, "net_bonds_gained_by_the_rest": {"As–As": 1, "As–Ga": -1}, "its_ligands": "It had 1 of its 1 ligand already.", "atoms_tried": 10, "largest_move_of_the_rest_Å": 1.05}, {"leaves_as": "GaCl₃(g)", "its_unpaired_electrons_in_r²SCAN+rVV10": 0, "energy_eV": {"r²SCAN+rVV10": 3.12, "RPBE": 1.7, "rev-vdW-DF2": 2.58, "HSE06": 2.49}, "methods_on_the_sign": "they agree", "bonds_cut": {"As–Ga": 3, "Ga–Cl": 2}, "its_ligands": "It had 1 of its 3 ligands, and took 2 from other atoms.", "atoms_tried": 8, "largest_move_of_the_rest_Å": 0.63}, {"leaves_as": "AsCl₃(g)", "its_unpaired_electrons_in_r²SCAN+rVV10": 0, "energy_eV": {"r²SCAN+rVV10": 5.74, "RPBE": 3.39, "rev-vdW-DF2": 4.68, "HSE06": 4.82}, "methods_on_the_sign": "they agree", "bonds_cut": {"As–As": 2, "As–Ga": 1, "Ga–Cl": 5}, "net_bonds_gained_by_the_rest": {"As–Ga": 1}, "its_ligands": "It had none of its 3 ligands, and took 3 from other atoms.", "atoms_tried": 4, "largest_move_of_the_rest_Å": 1.9}], "from_the_starting_surface": [{"leaves_as": "Ga(g)", "its_unpaired_electrons_in_r²SCAN+rVV10": 1, "energy_eV": {"r²SCAN+rVV10": 5.01, "RPBE": 3.89, "rev-vdW-DF2": 4.36, "HSE06": 4.7}, "methods_on_the_sign": "they agree", "bonds_cut": {"As–Ga": 3}, "net_bonds_gained_by_the_rest": {"As–As": 1}, "atoms_tried": 2, "largest_move_of_the_rest_Å": 1.27}]}, "the_modified_layer": {"about": "All in r²SCAN+rVV10, as means over each group. For the surface's own atoms, two numbers are the values before and after the modification. Bonds are judged by distance. A back bond joins two of the starting surface's atoms, other than H and terminal groups, and counts as broken once it's 25% longer or another atom has gone into it. ICOHP (more negative for a stronger covalent bond, and not a bond energy) and the bond order ICOBI come from our DFT code's own, still provisional projection, and compare only between bonds of the same elements. Bader's charges are left out where their basins are in doubt. Löwdin's depend on the projection, and show only trends.", "added_atoms": [{"atoms": "3 Cl, bonded to 2 Ga", "height_over_those_Å": 0.94, "Bader_charge_e": -0.61, "Löwdin_charge_e": -0.14, "Cl–Ga": {"length_Å": 2.389, "range_Å": [2.3, 2.51], "ICOHP_eV": -4.17, "ICOBI": 0.57}}, {"atoms": "3 Cl, bonded to 1 Ga", "height_over_those_Å": 1.82, "Bader_charge_e": -0.59, "Löwdin_charge_e": -0.25, "Cl–Ga": {"length_Å": 2.159, "ICOHP_eV": -6.75, "ICOBI": 0.92}}], "lowest_and_highest_added_atom_over_the_starting_top_Å": [-0.46, 3.22], "mean_distance_to_the_nearest_like_added_atom_Å": {"Cl": 3.72}, "the_surface's_atoms": [{"atoms": "5 Ga, bonded to 1 Cl of the added atoms", "rise_Å": 0.22, "Bader_charge_e": [0.7, 0.93], "change_of_Löwdin_charge_e": 0.07, "back_bonds_an_atom": {"before": 3.4, "kept": 3.0, "broken": 0.4}, "kept_back_bonds": {"to": "As", "length_Å": [2.434, 2.474], "ICOHP_eV": [-5.23, -4.86], "ICOBI": [0.877, 0.801]}}, {"atoms": "1 Ga, bonded to 2 Cl of the added atoms", "rise_Å": 0.28, "Bader_charge_e": [0.68, 1.01], "change_of_Löwdin_charge_e": 0.09, "back_bonds_an_atom": {"before": 3.0, "kept": 2.0, "broken": 1.0}, "kept_back_bonds": {"to": "As", "length_Å": [2.415, 2.415], "ICOHP_eV": [-5.4, -5.38], "ICOBI": [0.914, 0.896]}}, {"atoms": "1 lifted Ga, bonded to 2 Cl of the added atoms", "rise_Å": 1.84, "Bader_charge_e": [0.68, 1.1], "change_of_Löwdin_charge_e": 0.13, "back_bonds_an_atom": {"before": 3.0, "kept": 1.0, "broken": 2.0, "new": {"As": 1.0}}, "kept_back_bonds": {"to": "As", "length_Å": [2.417, 2.463], "ICOHP_eV": [-5.55, -5.05], "ICOBI": [0.987, 0.846]}}], "broken_back_bonds_in_the_cell": 5}, "levels_eV": {"about": "The edges are the highest filled and lowest empty levels on the mesh, from the vacuum over the top face. The whole slab's are often states of its untreated back, so the upper half's take only levels with a third or more of their weight above about the starting slab's middle, and can jump by 1 eV or more as a level crosses that share. They are a thin slab's, which may be surface states, and aren't the bulk's ionisation energy or electron affinity.", "edges": {"r²SCAN+rVV10": {"before": {"whole_slab": [-5.17, -4.08], "upper_half": [-5.17, -4.08]}, "after": {"whole_slab": [-6.29, -5.0], "upper_half": [-6.29, -4.87]}}, "HSE06": {"before": {"whole_slab": [-5.33, -3.91], "upper_half": [-5.33, -3.91]}, "after": {"whole_slab": [-6.51, -4.87], "upper_half": [-6.51, -4.69]}}}, "rise_of_the_vacuum_level_over_the_held_atoms'_potential": {"r²SCAN+rVV10": 1.07, "RPBE": 1.08, "rev-vdW-DF2": 1.05, "HSE06": 1.13}}, "other_structures": {"others_that_r²SCAN+rVV10_relaxed_to_within_0.01_to_0.2_eV_a_cell": 0, "some_with_other_sites_or_bonds (which needn't be the next lowest)": [{"r²SCAN+rVV10_energy_above_this_one_eV_a_cell": 0.41, "added_atoms": "6 Cl bonded to 1 Ga. Broken bonds of the surface's own: 3. New ones: 3."}, {"r²SCAN+rVV10_energy_above_this_one_eV_a_cell": 2.61, "added_atoms": "4 Cl bonded to 1 Ga; 2 Cl bonded to 1 As. Broken bonds of the surface's own: 0."}]}, "structure": {"about": "Relaxed in r²SCAN+rVV10, in Cartesian Å, and without its 36 deepest atoms.", "cell": [[11.98, 0.0, 0.0], [0.0, 11.295, 0.0], [0.0, 0.0, 28.0]], "added": ["Cl 11.05 8.51 13.68", "Cl 0.35 4.53 12.02", "Cl 7.88 4.40 11.98", "Cl 8.53 10.21 11.93", "Cl 2.30 1.65 10.01", "Cl 9.64 1.50 10.00"], "others": ["Ga 10.60 8.97 11.63", "As 2.22 9.46 11.52", "As 0.20 10.56 10.62", "As 5.76 1.33 10.60", "As 6.06 7.41 10.51", "Ga 0.05 5.81 10.31", "Ga 7.85 5.76 10.29", "As 9.96 7.08 10.24", "As 2.08 7.34 10.18", "Ga 3.87 11.00 10.15", "Ga 7.71 0.03 10.07", "Ga 4.17 6.15 9.88", "Ga 5.94 2.64 8.47", "As 11.97 4.27 8.35", "As 7.87 4.25 8.32", "As 4.05 4.28 8.30", "As 0.02 9.80 8.26", "Ga 6.01 8.41 8.26", "Ga 10.00 8.38 8.20", "As 8.02 9.84 8.19", "Ga 9.89 2.94 8.16", "Ga 2.03 2.95 8.13", "As 4.01 9.83 8.04", "Ga 2.03 8.44 8.02"]}, "second_code": {"method": "r²SCAN+rVV10 single points on the same structures, in our DFT code and in VASP (600 eV), in eV. Both use one k-point, so they compare the codes and aren't converged values.", "1/2 Cl₂(g) → Cl(surface)": {"our DFT code": -1.99, "VASP": -1.99}, "taking off GaCl₃(g)": {"our DFT code": 3.11, "VASP": 3.12}}, "run_times": ["r²SCAN+rVV10 relaxation of the starting surface in our DFT code, with other functionals' single points (60 atoms): 781 s on 16 vCPUs (AMD EPYC).", "r²SCAN+rVV10 relaxations of a gas in our DFT code, with other functionals' single points, 8 runs (1 to 4 atoms): 29 to 657 s each on 8 vCPUs (AMD EPYC).", "relaxations with the treatment undone, on the learned potential PET-MAD-S (1.6): 41 s on 16 vCPUs (AMD EPYC 9755).", "r²SCAN+rVV10 relaxations of the surfaces that products leave behind, in our DFT code, with other functionals' single points (59 atoms): 2,454 s on 16 vCPUs (AMD EPYC).", "HSE06 single points in our DFT code, from r²SCAN+rVV10's states (60 atoms): 89 s on one H200.", "basin hopping on the learned potentials PET-MAD-XS and PET-MAD-S (1.6), 4 runs (66 atoms): 890 to 1,448 s each on 16 vCPUs (AMD EPYC, Intel Xeon).", "relaxations with a learned potential, and not DFT, 7 runs (66 atoms): 1 to 36 s each on one shared H100.", "r²SCAN+rVV10 relaxations of a coverage's candidates in our DFT code, with other functionals' single points, 2 runs (66 atoms): 1,743 to 4,558 s each on 16 vCPUs (AMD EPYC, AMD EPYC 9755).", "r²SCAN+rVV10 relaxations of the surfaces that products leave behind, in our DFT code, with other functionals' single points (62 atoms): 6,265 s on 32 vCPUs (AMD EPYC 9755).", "HSE06 single points in our DFT code, from r²SCAN+rVV10's states (66 atoms): 226 s on one H100.", "single point with r²SCAN+rVV10 in our DFT code, 3 runs (60 to 66 atoms): 98 to 167 s each on 16 vCPUs (AMD EPYC, AMD EPYC 9755)."]}